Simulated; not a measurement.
{"material": "amorphous Al₀.₉Hf₀.₁O₁.₃₃N₀.₁₅ on GaN", "family": "amorphous insulators on GaN and silicon carbide", "design": {"channel": "GaN", "host": "Al", "guest": "Hf", "share": 0.1, "nitrogen": 0.1}, "what": "one cell of amorphous Al₀.₉Hf₀.₁O₁.₃₃N₀.₁₅", "formula": "Al45Hf5N7O67", "method": "Quenched from the melt with the learned potential PET-MAD, which also gave the vibrations, and relaxed with its cell in r²SCAN (our DFT code). The gap with vibrations is from one snapshot, so its difference from the gap at rest is noisy. A gap is at Γ. It passes over one filled level for every 20 anions, and up to as many empty ones that are spread over fewer than ten atoms. The optical permittivity is from r²SCAN in VASP.", "check_against_measurements": {"summary": "Barriers for holes were compared with 18 photoemission values from three groups, mostly of simple oxides on GaN. A change of insulator within one group's values was 0.63 eV off, against 1.03 eV for predicting no change, but among the metal oxides alone it was hardly better than predicting no change. Barriers for electrons failed the same check (1.6 eV off, no better than no change), and oxynitrides, the interface's own dipole and the other properties are unchecked.", "properties": {"barrier for holes": {"bar": "missed, with an error in a change of 0.63 eV, where 0.5 was allowed and predicting no change gives 1.03", "least_change_taken_as_resolved": "0.65 eV"}}, "failed": {"barrier for electrons": "an error in a change of 1.63 eV, against a bar of 0.50 and 1.60 for predicting no change"}}, "known_limit": "Against 12 measured cases on GaN and SiC, ten of this method's conduction edges were within about 0.8 eV, as often high as low. MgO's was about 3 eV too low, and that of an oxide of Al and Ti 1.5 eV too high. So a change in the barrier for electrons between insulators was no better than predicting none.", "caveats": ["By our own rule, a cell is partly crystallised if its cations' strongest Bragg peak is over half a perfect crystal's. Glassy ones have 0.15 to 0.4 of it, and some lie between.", "The hybrid's gaps of these glasses can miss those of real films by about 2 eV either way. Silica's is 9.9 eV against a measured 8.9 (Afanas'ev and Stesmans, 2000), and MgO's barriers on GaN are 2.3 eV for holes and 0.1 for electrons, against a measured 1.2 and 2.8 (Supardan and colleagues, 2019)."], "quench_ps": 14.4, "partly_crystallised": false, "gap_ev": {"r2scan": 4.185, "hse06": 5.161, "dielectric_dependent_pbe0": 6.62, "dielectric_dependent_pbe0_with_vibrations": 6.622}, "cations": {"Al": {"anions_around": 4.4, "median_bond_angstrom": 1.818}, "Hf": {"anions_around": 6.6, "median_bond_angstrom": 2.149}}, "largest_force_left_ev_angstrom": 0.059, "structure_from_learned_potential": {"lattice_angstrom": [[11.247, 0.0, 0.0], [0.0, 11.247, 0.0], [0.0, 0.0, 11.247]], "sites_fractional": [["Al", 0.9894, 0.6838, 0.3463], ["O", 0.8777, 0.1382, 0.5546], ["O", 0.6403, 0.6822, 0.7804], ["O", 0.1103, 0.1123, 0.9015], ["Al", 0.1224, 0.6063, 0.7779], ["Al", 0.1507, 0.7421, 0.5479], ["O", 0.1171, 0.744, 0.6988], ["Al", 0.8618, 0.222, 0.1216], ["Al", 0.7419, 0.3483, 0.2701], ["Al", 0.2966, 0.9446, 0.42], ["Al", 0.1616, 0.3755, 0.7335], ["O", 0.958, 0.3668, 0.5073], ["O", 0.8608, 0.3191, 0.7274], ["O", 0.8231, 0.2128, 0.2862], ["O", 0.2554, 0.049, 0.7078], ["Al", 0.7864, 0.2269, 0.8337], ["Al", 0.5826, 0.1758, 0.6942], ["O", 0.095, 0.6848, 0.2312], ["Al", 0.2133, 0.5803, 0.2178], ["Al", 0.2204, 0.3245, 0.2286], ["N", 0.8071, 0.0699, 0.8074], ["Al", 0.076, 0.0761, 0.247], ["O", 0.8372, 0.6976, 0.32], ["O", 0.7768, 0.0843, 0.0751], ["O", 0.988, 0.9138, 0.9359], ["O", 0.5162, 0.7174, 0.0988], ["O", 0.0156, 0.9717, 0.7044], ["Hf", 0.0961, 0.7235, 0.0442], ["O", 0.5606, 0.6741, 0.3365], ["O", 0.1339, 0.346, 0.8843], ["Hf", 0.1229, 0.4579, 0.4744], ["O", 0.3701, 0.0445, 0.2593], ["O", 0.6173, 0.1096, 0.3063], ["Al", 0.3829, 0.085, 0.6361], ["O", 0.4716, 0.4704, 0.4636], ["O", 0.3149, 0.0249, 0.995], ["O", 0.685, 0.8716, 0.6803], ["N", 0.6526, 0.919, 0.4119], ["O", 0.5527, 0.97, 0.1466], ["Al", 0.5316, 0.9744, 0.3076], ["Al", 0.9468, 0.2585, 0.6121], ["O", 0.0378, 0.7867, 0.4518], ["O", 0.3803, 0.7477, 0.7845], ["Al", 0.1164, 0.0915, 0.7429], ["Al", 0.4867, 0.6219, 0.7597], ["Al", 0.6165, 0.8491, 0.0718], ["Hf", 0.3661, 0.7367, 0.9732], ["Al", 0.4134, 0.3905, 0.596], ["Al", 0.7958, 0.6951, 0.1709], ["Al", 0.001, 0.9368, 0.4348], ["O", 0.2009, 0.6034, 0.5194], ["O", 0.6549, 0.0958, 0.5799], ["O", 0.5121, 0.8913, 0.9268], ["O", 0.8145, 0.549, 0.63], ["O", 0.2537, 0.3798, 0.599], ["Al", 0.4295, 0.4644, 0.3036], ["O", 0.4044, 0.366, 0.9602], ["O", 0.3303, 0.8137, 0.1433], ["Al", 0.7486, 0.7066, 0.6559], ["Al", 0.6281, 0.121, 0.1419], ["O", 0.7295, 0.5979, 0.0656], ["O", 0.1455, 0.9812, 0.1357], ["O", 0.7336, 0.4399, 0.3934], ["O", 0.1798, 0.1895, 0.2969], ["Al", 0.8492, 0.4855, 0.4841], ["Al", 0.8601, 0.0132, 0.6603], ["O", 0.838, 0.2844, 0.9684], ["Al", 0.4563, 0.0522, 0.9315], ["Al", 0.8313, 0.9874, 0.9486], ["N", 0.0252, 0.6704, 0.8898], ["O", 0.4736, 0.5976, 0.9207], ["O", 0.2691, 0.8402, 0.5381], ["O", 0.419, 0.8602, 0.3532], ["Al", 0.5679, 0.5656, 0.0492], ["O", 0.6888, 0.6866, 0.5115], ["Al", 0.5285, 0.3835, 0.8594], ["O", 0.9183, 0.7228, 0.0851], ["Al", 0.3855, 0.8046, 0.6371], ["Al", 0.1032, 0.2398, 0.9955], ["N", 0.2361, 0.5949, 0.048], ["Hf", 0.7767, 0.0744, 0.4034], ["Hf", 0.8439, 0.6888, 0.9206], ["O", 0.8375, 0.5107, 0.8819], ["O", 0.2044, 0.3291, 0.0775], ["Al", 0.2552, 0.4416, 0.9609], ["O", 0.468, 0.6735, 0.6009], ["Al", 0.549, 0.6132, 0.4807], ["Al", 0.1455, 0.9781, 0.9744], ["O", 0.0845, 0.233, 0.6806], ["Al", 0.7799, 0.431, 0.0105], ["N", 0.3855, 0.3082, 0.2609], ["Al", 0.8905, 0.4711, 0.7416], ["O", 0.9767, 0.561, 0.4337], ["O", 0.626, 0.4321, 0.9709], ["O", 0.9377, 0.0188, 0.3155], ["O", 0.2036, 0.831, 0.945], ["Al", 0.3072, 0.9679, 0.141], ["O", 0.6986, 0.808, 0.2011], ["O", 0.0149, 0.1808, 0.1182], ["Al", 0.012, 0.8282, 0.7879], ["O", 0.3475, 0.0887, 0.4752], ["O", 0.6362, 0.2778, 0.7977], ["O", 0.4835, 0.089, 0.7807], ["O", 0.0447, 0.4862, 0.7024], ["Al", 0.6108, 0.9448, 0.5649], ["O", 0.352, 0.6066, 0.2843], ["O", 0.4568, 0.2397, 0.6188], ["O", 0.6347, 0.2841, 0.1687], ["Al", 0.3361, 0.1717, 0.3404], ["O", 0.8384, 0.3947, 0.153], ["O", 0.5177, 0.1644, 0.0295], ["Al", 0.4874, 0.318, 0.1079], ["O", 0.8696, 0.7608, 0.7484], ["O", 0.2446, 0.5125, 0.8085], ["O", 0.4844, 0.4622, 0.7242], ["N", 0.1708, 0.4515, 0.3056], ["Al", 0.6342, 0.843, 0.828], ["O", 0.4616, 0.9382, 0.6108], ["Al", 0.4357, 0.7357, 0.2501], ["Al", 0.693, 0.7685, 0.3657], ["O", 0.1458, 0.9792, 0.3801], ["O", 0.5082, 0.4765, 0.1649], ["N", 0.7375, 0.8474, 0.9547], ["O", 0.8668, 0.9322, 0.5199]]}, "structure_after_r2scan": {"lattice_angstrom": [[11.251, 0.106, 0.239], [0.106, 11.396, -0.064], [0.239, -0.064, 11.05]], "sites_fractional": [["Al", 0.9865, 0.6853, 0.3468], ["O", 0.8846, 0.1387, 0.5522], ["O", 0.6445, 0.6791, 0.7829], ["O", 0.1047, 0.1124, 0.9033], ["Al", 0.1277, 0.6061, 0.7617], ["Al", 0.1566, 0.7481, 0.5423], ["O", 0.1243, 0.751, 0.6973], ["Al", 0.8574, 0.2228, 0.1239], ["Al", 0.7327, 0.3495, 0.277], ["Al", 0.2995, 0.9517, 0.4135], ["Al", 0.1642, 0.3718, 0.7287], ["O", 0.9631, 0.3665, 0.5005], ["O", 0.8643, 0.3172, 0.726], ["O", 0.8156, 0.2153, 0.2926], ["O", 0.2578, 0.0455, 0.7142], ["Al", 0.7859, 0.2266, 0.8339], ["Al", 0.5817, 0.1772, 0.6958], ["O", 0.0914, 0.6825, 0.227], ["Al", 0.2203, 0.5919, 0.2133], ["Al", 0.22, 0.3239, 0.2288], ["N", 0.807, 0.0706, 0.8098], ["Al", 0.072, 0.0841, 0.252], ["O", 0.8369, 0.6982, 0.318], ["O", 0.7766, 0.0855, 0.0795], ["O", 0.9868, 0.913, 0.934], ["O", 0.5164, 0.7177, 0.097], ["O", 0.02, 0.9737, 0.7005], ["Hf", 0.0912, 0.7206, 0.0366], ["O", 0.5658, 0.6732, 0.3357], ["O", 0.1393, 0.3408, 0.8807], ["Hf", 0.1278, 0.4608, 0.4761], ["O", 0.345, 0.0383, 0.2644], ["O", 0.6133, 0.1086, 0.3124], ["Al", 0.3851, 0.0836, 0.6386], ["O", 0.4664, 0.4678, 0.4576], ["O", 0.3112, 0.027, 0.996], ["O", 0.6828, 0.8651, 0.6812], ["N", 0.6637, 0.9181, 0.4141], ["O", 0.5551, 0.9743, 0.1482], ["Al", 0.5478, 0.9682, 0.3112], ["Al", 0.9537, 0.2576, 0.6052], ["O", 0.04, 0.787, 0.4499], ["O", 0.3851, 0.749, 0.7835], ["Al", 0.117, 0.0923, 0.7412], ["Al", 0.4911, 0.6215, 0.7562], ["Al", 0.6146, 0.8493, 0.0728], ["Hf", 0.3658, 0.7369, 0.9741], ["Al", 0.4169, 0.3888, 0.5935], ["Al", 0.7898, 0.6911, 0.1701], ["Al", 0.001, 0.9375, 0.4372], ["O", 0.1952, 0.6032, 0.5327], ["O", 0.6596, 0.0941, 0.5816], ["O", 0.5115, 0.8921, 0.9296], ["O", 0.8208, 0.5483, 0.6318], ["O", 0.2575, 0.3768, 0.5904], ["Al", 0.3975, 0.4635, 0.306], ["O", 0.402, 0.3651, 0.9573], ["O", 0.3302, 0.8162, 0.1464], ["Al", 0.7523, 0.7052, 0.6542], ["Al", 0.6244, 0.1238, 0.1456], ["O", 0.7234, 0.5926, 0.0697], ["O", 0.136, 0.9843, 0.1376], ["O", 0.7287, 0.4438, 0.4032], ["O", 0.1683, 0.1992, 0.3069], ["Al", 0.8526, 0.4844, 0.4822], ["Al", 0.8676, 0.0188, 0.6614], ["O", 0.8344, 0.2838, 0.97], ["Al", 0.4557, 0.0525, 0.9353], ["Al", 0.8288, 0.986, 0.9498], ["N", 0.0262, 0.6654, 0.8822], ["O", 0.4734, 0.5951, 0.9195], ["O", 0.2775, 0.8387, 0.529], ["O", 0.4324, 0.8666, 0.3523], ["Al", 0.5617, 0.5632, 0.052], ["O", 0.6925, 0.6802, 0.5112], ["Al", 0.5293, 0.3873, 0.8579], ["O", 0.9132, 0.717, 0.0802], ["Al", 0.391, 0.8037, 0.6314], ["Al", 0.1022, 0.2415, 0.9966], ["N", 0.2375, 0.5972, 0.0418], ["Hf", 0.7751, 0.0756, 0.4078], ["Hf", 0.8444, 0.6842, 0.9152], ["O", 0.8417, 0.5069, 0.8848], ["O", 0.1931, 0.3375, 0.0792], ["Al", 0.2541, 0.4419, 0.956], ["O", 0.4729, 0.6693, 0.5964], ["Al", 0.5574, 0.6, 0.4741], ["Al", 0.1402, 0.9785, 0.9742], ["O", 0.089, 0.2309, 0.6743], ["Al", 0.7765, 0.4307, 0.014], ["N", 0.3816, 0.2983, 0.2575], ["Al", 0.8941, 0.4665, 0.7402], ["O", 0.98, 0.5585, 0.4264], ["O", 0.6239, 0.4303, 0.9724], ["O", 0.9373, 0.0197, 0.3181], ["O", 0.2023, 0.832, 0.9484], ["Al", 0.2958, 0.9655, 0.1407], ["O", 0.6935, 0.8064, 0.202], ["O", 0.0122, 0.1862, 0.1232], ["Al", 0.0118, 0.831, 0.7837], ["O", 0.3471, 0.0912, 0.4792], ["O", 0.6372, 0.2781, 0.7961], ["O", 0.4838, 0.0895, 0.782], ["O", 0.0482, 0.4816, 0.6961], ["Al", 0.6164, 0.9443, 0.5698], ["O", 0.3497, 0.6232, 0.2891], ["O", 0.4581, 0.2397, 0.6211], ["O", 0.6305, 0.2858, 0.1737], ["Al", 0.3287, 0.1708, 0.3427], ["O", 0.8327, 0.3944, 0.1579], ["O", 0.5165, 0.1647, 0.0323], ["Al", 0.4837, 0.3175, 0.1107], ["O", 0.8737, 0.7602, 0.7433], ["O", 0.244, 0.5082, 0.8005], ["O", 0.4904, 0.4624, 0.7187], ["N", 0.2064, 0.4607, 0.31], ["Al", 0.6343, 0.8388, 0.8305], ["O", 0.4643, 0.9378, 0.6091], ["Al", 0.4414, 0.7399, 0.2533], ["Al", 0.693, 0.7663, 0.3697], ["O", 0.1438, 0.9846, 0.3889], ["O", 0.4882, 0.4758, 0.1644], ["N", 0.7387, 0.8463, 0.9539], ["O", 0.8664, 0.9327, 0.5258]]}, "run_times": ["r²SCAN and HSE06 on the channel's crystal in our DFT code (4 atoms): 11 s on 16 vCPUs (Intel Xeon).", "melt, quench and vibrations of the glass with PET-MAD, 6 runs (124 atoms): 1,663 to 3,257 s each on 4 vCPUs (AMD EPYC, Intel Xeon).", "r²SCAN relaxation of the glass in our DFT code, 6 runs (124 atoms): 115 to 425 s each on 16 vCPUs (AMD EPYC, Intel Xeon).", "levels of the glass in our DFT code, once with HSE06 and twice with dielectric-dependent PBE0, 6 runs (124 atoms): 215 to 1,347 s each on 16 vCPUs (AMD EPYC, Intel Xeon).", "melt and quench of the insulator on the channel with PET-MAD, 10 runs (303 atoms): 1,576 to 2,410 s each on 16 vCPUs (AMD EPYC).", "r²SCAN relaxation of the stack in our DFT code, 10 runs (393 atoms): 357 to 1,080 s each on 16 vCPUs (AMD EPYC, Intel Xeon)."]}